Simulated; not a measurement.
{"title": "Sb dissolved in TaC", "series": ["Guests in TaC, between the sites", "Guests in TaC, on the C site", "Guests in TaC, on the Ta site", "Sb in conducting carbides, between the sites", "Sb in conducting carbides, on a metal's site", "Sb in conducting carbides, on a non-metal's site"], "method": "Plane-wave PAW DFT in our DFT code, in a neutral periodic cell of the ideal crystal, of fixed size, at 0 K, with no zero-point energy or spin–orbit coupling. The learned potentials PET-MAD-S 1.6 and PET-OMat-S 1.0 proposed starting structures, and give none of the values. r²SCAN relaxed them with quicker settings: a 2×2×2 k-mesh, a smearing of 0.2 eV, coarser grids, larger cores for a host's late metals, and plane waves that fade out around 390 eV. r²SCAN's energies are single points at those structures, on a 5×5×5 mesh (interpolated from a coarser one) with that cutoff at 390 eV and a search for lower electronic and magnetic states, and are extrapolated from a smearing of 0.1 eV to none. PBEsol, RPBE and optB86b-vdW gave single points on the coarse mesh, with spin only where r²SCAN has moments and with those structures stretched to each one's own lattice, and take r²SCAN's correction for the mesh. Tantalum has 13 valence electrons.", "definitions": "A solution energy is that of putting one guest atom in the crystal, and is positive where that costs energy. The guest comes from rhombohedral Sb. A removed host atom goes to a reservoir at either of two limits. Each is where the host meets that pure element (body-centred cubic Ta; diamond) or, if that comes first, where the other element's vacancies cost nothing. Each method has its own limits, which are named as in r²SCAN. These are outer bounds, which ignore antisites, the host's other compounds and any that the guest would form. A relaxation volume is by how much the defect would swell a free crystal, from the cell's pressure. The strain energy is roughly what that swelling would take off the solution energy, and hasn't been taken off. A route's highest saddle includes the making of any vacancy, and so is its activation energy in equilibrium, along its easiest direction. Routes and sites that aren't listed aren't compared, and may be lower.", "known_errors": "These solution energies haven't been checked against measurements. Interstitials' barriers in compounds haven't been checked against measurements. In compounds, activation energies were on average 51% off the measured ones, and 9 of 10 were too high. That misses our mark for the values. In tests, a final mesh 1.6 times as dense moved 9 solution energies by 0.03 eV on average (0.9% of their size, and 0.06 eV at most). Cells of twice the size moved 15 solution energies by 0.05 eV on average (1.4% of their size, and 0.19 eV at most). VASP in our DFT code's place moved 9 solution energies by 0.01 eV on average (0.3% of their size, and 0.03 eV at most).", "doubts": ["Some of these results are doubtful; see the notes after them."], "host": {"name": "TaC", "structure": "rock salt", "space_group": "Fm-3m (225)", "r²SCAN lattice constants, Å": [4.462, 4.462, 4.462], "r²SCAN bulk modulus, GPa": 336, "supercell": "128 sites, at least 12.62 Å from their images", "formation energy, eV per atom": {"r²SCAN": -0.74, "PBEsol": -0.68, "RPBE": -0.65, "optB86b-vdW": -0.7}, "r²SCAN mean Bader charges, e": {"Ta": 2.01, "C": -2.01}, "r²SCAN chemical potentials, in eV from the pure elements'": {"Ta-rich (where C vacancies cost nothing)": {"Ta": -0.85, "C": -0.63}, "C-rich": {"Ta": -1.48, "C": 0.0}}}, "sites": {"on the Ta site": {"solution energy, eV": {"against pure Ta": {"r²SCAN": 6.47, "PBEsol": 6.23, "RPBE": 6.18, "optB86b-vdW": 6.29}, "Ta-rich (where C vacancies cost nothing)": {"r²SCAN": 5.62, "PBEsol": 5.29, "RPBE": 5.29, "optB86b-vdW": 5.49}, "C-rich": {"r²SCAN": 4.99, "PBEsol": 4.86, "RPBE": 4.87, "optB86b-vdW": 4.9}}, "agreement": "r²SCAN, PBEsol, RPBE and optB86b-vdW put its value against pure Ta from 6.18 to 6.47 eV, a spread of 4% of r²SCAN's value.", "in r²SCAN": {"guest's nearest atoms' distances, Å": {"C": [2.24, 2.24, 2.24, 2.24, 2.24, 2.24]}, "guest's Bader charge, e": 1.81, "guest's Bader volume, Å³": 11.7, "guest's moment, μB": 0.0, "relaxation volume, Å³": 5.5, "those distances in the perfect crystal, Å": {"C": [2.23, 2.23, 2.23, 2.23, 2.23, 2.23]}, "guest's distance from the site, Å": 0.0, "largest move of a host atom, Å": 0.06, "strain energy of the fixed cell, eV": 0.02, "atoms around the guest (x y z from it, Å)": "C 0.00 -2.24 0.00; C 0.00 2.24 0.00; C 2.24 0.00 0.00; C -2.24 0.00 0.00; C 0.00 0.00 2.24; C 0.00 0.00 -2.24; Ta -2.27 -2.27 0.01; Ta -0.01 2.27 2.27; Ta 2.27 -0.01 2.27; Ta 2.27 2.27 -0.01; Ta 0.01 -2.27 -2.27; Ta -2.27 0.01 -2.27; Ta -2.28 0.00 2.28; Ta 0.00 -2.28 2.28; Ta 2.28 -2.28 0.00; Ta -2.28 2.28 0.00; Ta 0.00 2.28 -2.28; Ta 2.28 0.00 -2.28"}}, "on the C site": {"solution energy, eV": {"against pure C": {"r²SCAN": 8.56, "PBEsol": 8.17, "RPBE": 8.23, "optB86b-vdW": 8.22}, "Ta-rich (where C vacancies cost nothing)": {"r²SCAN": 7.93, "PBEsol": 7.74, "RPBE": 7.82, "optB86b-vdW": 7.62}, "C-rich": {"r²SCAN": 8.56, "PBEsol": 8.17, "RPBE": 8.23, "optB86b-vdW": 8.22}}, "agreement": "r²SCAN, PBEsol, RPBE and optB86b-vdW put its value against pure C from 8.17 to 8.56 eV, a spread of 5% of r²SCAN's value.", "in r²SCAN": {"guest's nearest atoms' distances, Å": {"Ta": [2.53, 2.53, 2.53, 2.53, 2.53, 2.53], "C": [3.17, 3.17, 3.17, 3.17, 3.17, 3.17, 3.17, 3.18, 3.18, 3.18, 3.18, 3.18]}, "guest's Bader charge, e": -0.85, "guest's Bader volume, Å³": 18.8, "guest's moment, μB": 0.0, "relaxation volume, Å³": 21.0, "those distances in the perfect crystal, Å": {"Ta": [2.23, 2.23, 2.23, 2.23, 2.23, 2.23]}, "guest's distance from the site, Å": 0.0, "largest move of a host atom, Å": 0.3, "strain energy of the fixed cell, eV": 0.32, "atoms around the guest (x y z from it, Å)": "Ta -2.53 0.00 0.00; Ta 0.00 -2.53 0.00; Ta 0.00 0.00 -2.53; Ta 0.00 0.00 2.53; Ta 0.00 2.53 0.00; Ta 2.53 0.00 0.00; C -2.24 2.24 0.00; C 0.00 2.24 -2.24; C -2.24 0.00 2.24; C 2.24 0.00 -2.24; C 0.00 -2.24 2.24; C 2.24 -2.24 0.00; C -2.24 0.00 -2.24; C -2.24 -2.25 0.00; C 0.00 -2.25 -2.25; C 0.00 2.25 2.25; C 2.25 2.25 0.00; C 2.25 0.00 2.25"}}, "added, as an interstitial": {"solution energy, eV": {"r²SCAN": 13.36, "PBEsol": 12.98, "RPBE": 12.83, "optB86b-vdW": 12.95}, "agreement": "r²SCAN, PBEsol, RPBE and optB86b-vdW put it from 12.83 to 13.36 eV, a spread of 4% of r²SCAN's value.", "in r²SCAN": {"form": "The guest is on a site of C, 0.08 Å from its centre. An atom of C (2.1 Å from the guest) lies off the sites, 1.36 Å from an atom of C.", "guest's nearest atoms' distances, Å": {"C": [2.1], "Ta": [2.54, 2.56, 2.56, 2.56, 2.57, 2.57]}, "guest's Bader charge, e": -0.36, "guest's Bader volume, Å³": 17.4, "guest's moment, μB": 0.0, "relaxation volume, Å³": 30.3, "atoms around the guest (x y z from it, Å)": "C 1.43 -1.48 -0.43; Ta -0.06 0.07 2.54; Ta -0.15 0.12 -2.55; Ta 2.55 0.27 0.03; Ta -0.33 -2.54 0.03; Ta -0.05 2.57 0.02; Ta -2.57 0.06 0.02; C -0.05 -2.20 2.24; C 2.20 0.06 2.24; C 2.20 0.13 -2.28; C -0.14 -2.19 -2.28; C -0.05 2.31 -2.23; C -2.32 0.06 -2.23; C -0.05 2.29 2.26; C -2.29 0.05 2.26; C 2.21 2.35 0.02; C -2.28 2.28 0.01; C -2.38 -2.20 0.02; C 2.35 -2.28 0.17", "strain energy of the fixed cell, eV": 0.68}}}, "compared": {"Ta-rich (where C vacancies cost nothing)": {"lowest of these sites": {"r²SCAN": "Ta site", "PBEsol": "Ta site", "RPBE": "Ta site", "optB86b-vdW": "Ta site"}, "each route's highest saddle over the guest on its lowest site, eV": {"as an interstitial": {"r²SCAN": 12.03, "PBEsol": 12.13, "RPBE": 11.7, "optB86b-vdW": 11.78}, "by Ta vacancies": {"r²SCAN": 7.44, "PBEsol": 8.22, "RPBE": 7.08, "optB86b-vdW": 7.85}, "by C vacancies": {"r²SCAN": 5.84, "PBEsol": 5.89, "RPBE": 5.76, "optB86b-vdW": 5.57}}, "lowest of these routes": {"r²SCAN": "by C vacancies", "PBEsol": "by C vacancies", "RPBE": "by C vacancies", "optB86b-vdW": "by C vacancies"}}, "C-rich": {"lowest of these sites": {"r²SCAN": "Ta site", "PBEsol": "Ta site", "RPBE": "Ta site", "optB86b-vdW": "Ta site"}, "each route's highest saddle over the guest on its lowest site, eV": {"as an interstitial": {"r²SCAN": 12.66, "PBEsol": 12.56, "RPBE": 12.11, "optB86b-vdW": 12.38}, "by Ta vacancies": {"r²SCAN": 6.81, "PBEsol": 7.79, "RPBE": 6.67, "optB86b-vdW": 7.25}, "by C vacancies": {"r²SCAN": 7.73, "PBEsol": 7.18, "RPBE": 7.01, "optB86b-vdW": 7.36}}, "lowest of these routes": {"r²SCAN": "by Ta vacancies", "PBEsol": "by C vacancies", "RPBE": "by Ta vacancies", "optB86b-vdW": "by Ta vacancies"}}}, "notes_on_the_results": {"doubts": ["In r²SCAN the guest and a vacancy on the C sites still attract by 0.21 eV when 5.46 Å apart. If that comes from the cell's size, that site's solution, binding and activation energies are off by up to as much.", "The route by Ta vacancies has doubts, which its own record lists.", "The route by C vacancies has doubts, which its own record lists."]}, "run_times": ["r²SCAN relaxation of the perfect supercell, in our DFT code (128 atoms): 65 s on 16 vCPUs (AMD EPYC).", "r²SCAN single points at the full cutoff, on the fine mesh with a search for lower electronic states, and on the coarse mesh, in our DFT code (128 atoms): 639 s on 16 vCPUs (AMD EPYC).", "single points in PBEsol, RPBE, optB86b-vdW, in our DFT code (128 atoms): 100 s on 8 vCPUs (AMD EPYC).", "relaxations of a reference crystal or molecule in each functional, in our DFT code, 8 runs (1 to 8 atoms): 4 to 56 s each on 8 vCPUs (AMD EPYC).", "a search for single sites' forms with the learned potential PET-OMat-S 1.0, which only proposes structures, 2 runs (128 atoms): 76 to 94 s each on 4 vCPUs (AMD EPYC).", "r²SCAN relaxations of one site, in our DFT code, 2 runs (128 atoms): 123 s each on 8 vCPUs (AMD EPYC 9755).", "r²SCAN single points at the full cutoff, on the fine mesh with a search for lower electronic states, and on the coarse mesh, in our DFT code, 7 runs (128 to 129 atoms): 27 to 43 s each on one H100.", "single points in PBEsol, RPBE, optB86b-vdW, in our DFT code, 3 runs (128 to 129 atoms): 9 to 25 s each on one H100.", "a search for forms and paths with the learned potential PET-OMat-S 1.0, which only proposes structures (129 atoms): 1,064 s on 8 vCPUs (Intel Xeon).", "a stretch of the search for the lowest path, which is many r²SCAN relaxations and elastic bands, in our DFT code, 2 runs (129 atoms): 647 to 1,220 s each on one H100.", "a search for forms and paths with the learned potential PET-MAD-S 1.6, which only proposes structures (129 atoms): 5,496 s on 8 vCPUs (Intel Xeon)."]}